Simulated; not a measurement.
{"film": "Pt", "face": "Pt(111)", "precursor": "Pt(CH3)2(cod)", "co_reactants": ["chd"], "abbreviations": {"cod": "1,5-cyclooctadiene, C8H12", "chd": "1,3-cyclohexadiene, C6H8", "C6H6": "benzene, C6H6"}, "about": "A calculated cycle of thermal atomic layer deposition (ALD), in growth on one face of the film itself, so it says nothing of nucleation on another material. Its values are calculated, and use a measurement only where they say so. The precursor and the process may never have been tried, and volatility wasn't calculated. * marks an adsorbed species, (g) a gas and (s) a solid. Formulas show which atoms are joined, and no multiple bonds.", "caveat": "In rev-vdW-DF2's tests of this slab with Cl, CO and an adatom, a finer k-mesh than the energies' moved an energy of adsorption by up to 0.02 eV (1.5%), a wider cell (where the site was the same) by 0.03 eV (1.7%), and more held layers by 0.04 eV (2.7%), where the percentages are of those energies' mean size.", "series": ["Thermal ALD on Pt(111) with chd, in which the metal's precursor changes", "Thermal ALD on Pt(111) from Pt(CH3)2(cod), in which the co-reactant changes", "Thermal ALD from Pt(CH3)2(cod) and chd, in which the film or its face changes"], "conditions": "Pt(CH3)2(cod) at 10 Pa for 2 s, then chd at 100 Pa for 10 s, each followed by 5 s in vacuum.", "method": {"slab": "The slab was cut from the crystal at rev-vdW-DF2's lattice (a = 3.954 Å), and is 6.8 Å thick, with its lowest 50% of atoms held.", "dft": "Plane-wave PAW DFT in our DFT code. Each adsorbed fragment and each step was calculated alone on a slab about 11 to 14 Å wide. Learned potentials proposed poses and paths, and rev-vdW-DF2 gave the structures and the adsorbates' harmonic vibrations. r²SCAN+rVV10, optB88-vdW and RPBE are single points on those. optB88-vdW is close kin to rev-vdW-DF2, so their agreement shows little. RPBE has no dispersion, and can leave a molecule unbound on those structures, which acts as a false barrier to its landing, so its kinetics means little for bulky precursors.", "network": "The steps were listed by rule: the loss of each ligand, the scissions of small fragments, chosen transfers of H and of ligands, and the ways to volatile products. A step outside that list may be faster. A metal complex or silane that any of our cycles doses is taken only in the pose in which it lands, even where a step makes it on the face. Some have a form that is lower by 0.2 to about 2 eV, so such a step can be far too slow. A larger ligand breaks down only by the one or two routes that a rough search with the learned potential PET-MAD found easiest, and takes H in one order. That choice matters: for one Ru precursor, adding other cycles' carbon fragments cut the growth 7 to 600 times, and the precursor's own deposition thousands of times.", "rates": "Harmonic transition-state theory, on the adsorbates' own modes less a saddle's lowest, with those under 50 cm⁻¹ raised to that, and ideal gases with their full entropy. There's no tunnelling, and equivalent paths count once. Diffusion and a molecule's landing in its adsorbed state are assumed to have no barrier. An atom joins or leaves a solid, with no barrier, as a bare adatom. On a flat face a lone one usually lies well above the solid, so the last ligand may leave more easily at a real step or island. A metal atom can also do so with one of the face's O, as at a kink, and in a further run with one halogen. Either can give etching, which may or may not be real. Where DFT's layers of a compound film's own elements, or of Al or Zn, gather into islands, atoms also pass straight between those and the solids, which can speed etching as well as growth, though a step's values are a lone adatom's. Other atoms first have to leave theirs.", "simulation": "Our own mean-field rate equations, with 15 sites a nm² and nothing fitted to measurements, ran from the clean face for up to 100 cycles. Residues can go on building up for thousands, so even a growth that isn't marked as still changing may later fall, or stop. By-products never return, one with a metal, Si or B but no C or H leaves no faster than its vapour pressure in that functional allows (where it isn't also a reactant, and the calculated solids and 100 Pa of O2 can make it up; RPBE's is often many powers of ten above the others', and can give false etching), and the face keeps its structure. In a cycle, residues stay on top and block the face, and a solid that their chemical potentials favour is only noted. The precursor was also run by itself, on the steps that all its cycles on this face share, and once more with its metal's carbides, nitrides, oxides and phosphides free to grow and one atomic layer of the film within reach. Any carbon of its own can also become graphite, with no barrier, in a third such run, and in no other. In those three its own O, and its N except on a nitride, are crowded as its other fragments are. No other solid has a surface of its own, so the model can miss the growth of an oxide that ends a real window. The cycles ended sooner only where they repeated exactly, or were very slow to integrate. Any others are marked as still changing if their deposit varied by over 5% plus 0.005 atoms a nm² in the last 30, unless they swing. A swing's mean can depend on the time steps. Bare foreign adatoms that are under 1e-20 a site name no solid, unless the face also holds islands of them, or bare carbon chains.", "crowding": "A fragment's binding weakens as in DFT's layers of it, or of one with the same two or more atoms other than H, and steeply beyond the densest, which a small cell can make too sharp for a large ligand. Any other, and NH3, is raised by the layer's spreading pressure times its van der Waals footprint, and if it's volatile by at most its binding. Any attraction in DFT's layers is left out, unless single atoms gather into islands. A gas with a calculated vapour pressure counts as volatile above 1e-4 Pa, a sharp switch that can itself start or stop the growth. Only this cycle's own layers lend their curves, so another cycle on this face may crowd the same fragment differently. A molecule that may lie on top of the layer takes almost no room, so one that evaporates slowly can pile up past a layer. A metal complex's saddle is raised as its reactants are, and any other by the mean of its two sides. There are no hydrogen bonds between unlike species, so NH3 and H2O are hindered too much. In 5678 of our rev-vdW-DF2 calculations of a fragment or a saddle in a layer of another, made after this rule was chosen, the mean rise was 0.52 eV, and 0.80 eV by this rule, whose mean error was 0.50 eV (77% of the rises' mean size). 40% of those layers were of O, CO, Cl or F, and 75% on pure metals. A full layer can jam, since a step's products need their whole size in it, which can give a false lack of growth. Growth can be very sensitive to those sizes: making one residue 7% smaller cut one cycle's a hundredfold, and giving fragments that differ only in H their own sizes, in place of one, moved some onsets by over 200 K, in several functionals alike. The model also assumes that H crowds only H, that bare metal atoms crowd only each other, that a co-reactant's own O, N, halogen, Si, B, Al or Zn species crowd only each other (but for O beside a halide or oxide precursor), and that all the rest crowd each other. In DFT's layers those groups do crowd each other. The assumption stands in for a real layer's defects and for reactions on top of it, so the groups' amounts can add up to more than a real face holds. One further run has a single group. Where a layer was calculated in two cells, and its lone fragment binds more strongly in the wider one than in the narrower, that gain is left out, as is any smaller repulsion."}, "checks_against_measurements": ["This model missed our pass mark against published processes (70% of each outcome right, and temperatures within 50 K, better than guessing their median and 75% in order). So did an earlier version, whose cases guided its changes. It ran at its own doses, on flat faces, and is fitted to no case, but wasn't built blind to any. Growth counted, self-limited or not, at any temperature that the paper tried, unless one foreign solid stayed favoured. The figures are rev-vdW-DF2's. Its new cases are too few for a pass. Of 6 processes that grew the metal, it grew it in 3, but all of those are just old cases with one more dose. In 6 that grew an oxide or a nitride, it grew no metal, but nothing else either. For 7 precursors, its temperatures of decomposition were a mean 219 K from the published ones (42% of the absolute temperature; +162 K with its sign), or 120 K (23%; +40 K) if their carbon can become graphite, against 85 K for guessing their median. Many of the published ones are only upper bounds, and one is disputed. On the old cases, which are no test of the changes, it grew the metal in 19 of the 24 that did (RPBE in 4, and rev-vdW-DF2 in 2 if every adsorbate crowds every other), and wrongly in 3 of the 11 that didn't. It was off by 78 K (16%; +58 K) in 18 lowest reported temperatures of growth, against 47 K for guessing, and by 267 K (50%; +255 K) in 8 of decomposition, or 126 K (24%; +37 K) with graphite, against 86 K. Temperatures outside 50 to 650 °C count as those ends, and without graphite 9 of the 15 precursors didn't decompose below 650 °C. Most of the processes that grew the metal burn the ligands of Ru, Rh or Ir, and none confirms the model's growth from a chloride, or of a silicide or an aluminide.", "The model also missed our pass mark on published processes for Co, Cu, Ni, Pt, W and four nitrides, with no silicide or aluminide among them. They were listed beforehand, but the model was then changed after runs on closely related cycles, and a few weren't calculated. In rev-vdW-DF2 it grew the metal in 13 of 15 that did (7 if every adsorbate crowds every other, and 4 in RPBE), though two of those were only a Cu precursor's own decomposition. The count stayed at 13 until more of nitrogen's steps were added, which made it 14, but that came after these results had been seen, so the gain is no test. It grew the metal in just 2 of 12 more that had been set aside as poorer tests. It grew a conducting nitride in 2 of 10 that did, and only from 450 °C. Of 28 that gave an oxide, another nitride or nothing, it wrongly grew the conductor in 11 (4 with that crowding), and nothing in 14. With O₂ or O₃ as the only co-reactant, all 12 processes of Co, Cu, Ni and W really gave oxides, but it gave the metal in 7. It was off by a mean 122 K (23% of the absolute temperature; +89 K with its sign) in 11 lowest reported temperatures of growth, most of all on the nitrides, against 79 K for guessing their median. In 11 temperatures of decomposition, many only bounds and none on Cu or Ni, it was off by 264 K (51%; +264 K), or 135 K (26%; +84 K) with graphite, against 66 K. Those figures count as 650 °C the 2 that didn't grow below that, and the 7 that didn't decompose (1 with graphite).", "Against the tabulated enthalpies of 26 whole reactions of 12 precursors (halides, carbonyls and RuO₄), for each molecule of precursor, the mean absolute error was 1.57 eV (47% of the mean size) in rev-vdW-DF2, 1.59 (47%) in r²SCAN+rVV10, 1.94 (57%) in optB88-vdW and 1.76 (52%) in RPBE. Every one was too far uphill in every method, so the methods' spread doesn't show this error. VASP repeated three of them in all but RPBE, and was a further 0.05 to 0.36 eV uphill (2% to 13% of the error). In rev-vdW-DF2, 93 differences between them of over 0.3 eV (5.1 on average) were 15% off, and 95% had the right sign. So rev-vdW-DF2 missed our pass mark (0.5 eV and 15%). For 3 that burn two precursors' ligands, the mean absolute error was 5.53 eV (8.9% of the mean size) in rev-vdW-DF2, 4.46 (7.1%) in r²SCAN+rVV10, 5.67 (9.1%) in optB88-vdW and 4.88 (7.8%) in RPBE. So rev-vdW-DF2 missed our pass mark (the same).", "Against 15 barriers of small molecules on Ru, Rh, Ir and NiAl, derived from measurements (three are those of functionals that match molecular beams, one of them RPBE), the mean absolute error was 0.41 eV (46% of the mean size) in rev-vdW-DF2, 0.50 (55%) in r²SCAN+rVV10, 0.35 (39%) in optB88-vdW and 0.16 (18%) in RPBE. On average rev-vdW-DF2 put the 7 from the gas 0.56 eV (77%) too low, the 5 splittings on the surface 0.29 eV (31%) too low and the 3 recombinations 0.28 eV (22%) too high. In rev-vdW-DF2, 29 differences between them of over 0.2 eV (0.87 on average) were 58% off, and 86% had the right sign. So rev-vdW-DF2 missed our pass mark (0.2 eV and 25%, with differences under 50% off and 85% right in sign). RPBE met it. Trends between faces are barely tested. No measured case had a halogen, a precursor or a large ligand, or was on Mo or a silicide.", "Against 9 binding energies of H, O and small molecules on Ru, Rh and Ir, derived from measurements, the mean absolute error was 0.33 eV (29% of the mean size) in rev-vdW-DF2, 0.49 (43%) in r²SCAN+rVV10, 0.33 (29%) in optB88-vdW and 0.29 (25%) in RPBE. In rev-vdW-DF2, all of them were too strong. RPBE's error is mostly that of NH₃ and two alkanes, which it binds too weakly or not at all. In rev-vdW-DF2, 7 differences between them of over 0.2 eV (0.61 on average) were 25% off, and 100% had the right sign. So rev-vdW-DF2 missed our pass mark (0.2 eV and 25%, with differences under 50% off and 85% right in sign). Trends between faces are barely tested. No measured case had a halogen, a precursor or a large ligand, or was on Mo or a compound."], "this_network": {"fragments": 75, "steps": {"with a saddle": 91, "with no saddle on their lowest proposed path": 5, "with an estimated top": 1}, "layers": 7}, "how_steps_are_given": "Each functional's list is the reaction energy and the barrier (electronic, in eV), and log10 of the rate constant per second at 200, 300 and 400 °C. All are for the bare face, and count from reactants that lie apart, so crowding changes them. A rate is the constant times each reactant's coverage, and a landing's is for one site at its dose's pressure. The bonds and the prefactor are rev-vdW-DF2's, and the prefactor goes with the electronic barrier at 300 °C. The lists of fastest steps rank only scissions, chosen transfers and desorption, and not additions or most other reverse steps, which may be faster.", "cycle": {"simulation": "rev-vdW-DF2's at 400 °C", "outcome": "no growth of Pt, with solid C favoured", "route": "A closed route for one unit of film, which doesn't run at any useful rate. It's pieced together from the commonest steps in any of that simulation's cycles, with a preference for taking up a co-reactant and for ordinary by-products.", "net": {"reaction": "Pt(CH3)2(cod)(g) + 5/2 chd(g) → Pt(s) + 7/2 C6H6(g) + C2H4(g) + C2H2(g) + 11/2 H2(g)", "electronic energy, and free energy at 200, 300 and 400 °C with each gas at 1 bar, in eV": {"rev-vdW-DF2": [2.83, -3.16, -4.15, -5.15], "r²SCAN+rVV10": [3.44, -2.55, -3.54, -4.54], "optB88-vdW": [2.59, -3.4, -4.39, -5.39], "RPBE": [2.05, -3.94, -4.92, -5.92]}, "agreement": "The functionals agree on the sign at 300 °C, where they differ by up to 1.38 eV, or 32% of its mean size.", "by_other_methods": {"about": "Enthalpy at 298 K, partly from measurement. The gases and the solid's free atoms are in each method, in Gaussians, with rev-vdW-DF2's vibrations. The atoms condense by their elements' measured enthalpies of sublimation (CRC Handbook, 2000), and a compound forms from its elements in rev-vdW-DF2. It has no spin–orbit coupling, whose lowering of a heavy atom would put deposition further downhill. No rate or simulation uses it. Against the tabulated enthalpies of 12 reductions of gaseous halides and oxides by H₂, the mean absolute error was 0.46 eV (20% of the mean size) in ωB97M-V, 0.55 (23%) in ωB97M(2) and 0.35 (15%) in CCSD(T). So ωB97M-V missed our pass mark (0.5 eV and 15%). On the 26 reactions by which the slabs' methods were checked, the mean absolute error was 0.72 eV (21% of the mean size) in ωB97M-V, 0.85 (25%) in ωB97M(2) and 0.32 (9.4%) in CCSD(T). On the 3 that burn ligands, the mean absolute error was 1.68 eV (2.7% of the mean size) in ωB97M-V, 1.68 (2.7%) in ωB97M(2) and 0.32 (2.1%) in CCSD(T) (on the 1 that gave a value). No scored case had Rh or Ir.", "enthalpy_at_25_°C_eV": {"CCSD(T)": 1.93, "ωB97M-V": 1.64, "ωB97M(2)": 2.11}}}, "doses": [{"dose": "Pt(CH3)2(cod)", "sum": "Pt(CH3)2(cod)(g) → Pt(s) + CCHCHCHCCHCHC* + C2H2(g) + 11/2 H2(g)", "steps": [{"step": "Pt(CH3)2(cod)(g) → Pt(CH3)2(cod)*", "rev-vdW-DF2": [-2.1, 0.0, 3.6, 3.6, 3.6], "r²SCAN+rVV10": [-2.68, 0.0, 3.6, 3.6, 3.6], "optB88-vdW": [-2.19, 0.0, 3.6, 3.6, 3.6], "RPBE": [0.37, 0.37, -6.4, -5.6, -5.0]}, {"step": "Pt(CH3)2(cod)* → Pt(CH3)(cod)* + CH3*, with no saddle by assumption", "note": "Many starts of Pt(CH3)2(cod)* fell apart as they relaxed on the learned potential PET-MAD, so the simulation lets it split and rejoin with no saddle, beside any path that has one. DFT didn't test that.", "reaction_energy_eV": {"rev-vdW-DF2": -0.61, "r²SCAN+rVV10": -0.64, "optB88-vdW": -0.59, "RPBE": -0.8}}, {"step": "Pt(CH3)(cod)* → Pt(cod)* + CH3*", "rev-vdW-DF2": [-0.84, 0.45, 9.0, 9.8, 10.3], "r²SCAN+rVV10": [-0.84, 0.5, 8.4, 9.3, 9.9], "optB88-vdW": [-0.84, 0.5, 8.4, 9.3, 9.9], "RPBE": [-1.31, 0.34, 10.1, 10.7, 11.1], "bonds_at_the_saddle": "Pt–C 2.28 Å", "log10_prefactor": 13.7}, {"step": "Pt(cod)* → Pt(cyclo[CH2CH2CHCHCH2CHCHCH])* + H*", "rev-vdW-DF2": [0.28, 1.15, 2.6, 4.4, 5.7], "r²SCAN+rVV10": [0.07, 1.18, 2.3, 4.1, 5.5], "optB88-vdW": [0.41, 1.16, 2.5, 4.3, 5.6], "RPBE": [0.87, 1.4, -0.1, 2.2, 3.8], "bonds_at_the_saddle": "C–H 1.60 Å", "log10_prefactor": 14.6}, {"step": "Pt(cyclo[CH2CH2CHCHCH2CHCHCH])* → Pt* + cyclo[CH2CH2CHCHCH2CHCHCH]*", "note": "Its top is the highest of several saddles.", "rev-vdW-DF2": [0.52, 1.34, -1.3, 1.2, 2.9], "r²SCAN+rVV10": [0.38, 1.27, -0.6, 1.7, 3.4], "optB88-vdW": [0.56, 1.37, -1.6, 0.9, 2.7], "RPBE": [0.91, 1.77, -5.9, -2.6, -0.3], "bonds_at_the_saddle": "Pt–C 2.69 Å", "log10_prefactor": 12.9}, {"step": "cyclo[CH2CH2CHCHCH2CHCHCH]* → cyclo[CCHCH2CH2CHCHCH2CH]* + H*", "rev-vdW-DF2": [0.06, 0.66, 7.5, 8.5, 9.2], "r²SCAN+rVV10": [-0.06, 0.6, 8.1, 9.0, 9.7], "optB88-vdW": [0.18, 0.77, 6.2, 7.5, 8.4], "RPBE": [0.16, 0.76, 6.4, 7.6, 8.5], "bonds_at_the_saddle": "C–H 1.58 Å", "log10_prefactor": 14.3}, {"step": "cyclo[CCHCH2CH2CHCHCH2CH]* → cyclo[CCH2CH2CHCCHCH2CH]* + H*", "rev-vdW-DF2": [-0.28, 0.48, 9.1, 9.7, 10.2], "r²SCAN+rVV10": [-0.33, 0.47, 9.2, 9.8, 10.2], "optB88-vdW": [-0.15, 0.62, 7.6, 8.5, 9.1], "RPBE": [-0.09, 0.68, 7.0, 8.0, 8.7], "bonds_at_the_saddle": "C–H 1.50 Å", "log10_prefactor": 13.9}, {"step": "cyclo[CCH2CH2CHCCHCH2CH]* → cyclo[CCHCH2CHCCHCH2CH]* + H*", "rev-vdW-DF2": [-0.07, 0.78, 6.0, 7.3, 8.2], "r²SCAN+rVV10": [-0.17, 0.75, 6.4, 7.6, 8.4], "optB88-vdW": [0.05, 0.9, 4.7, 6.2, 7.3], "RPBE": [0.09, 0.93, 4.4, 5.9, 7.0], "bonds_at_the_saddle": "C–H 1.58 Å", "log10_prefactor": 14.1}, {"step": "cyclo[CCHCH2CHCCHCH2CH]* → cyclo[CCCH2CHCCHCH2CH]* + H*", "rev-vdW-DF2": [0.21, 1.02, 3.6, 5.4, 6.6], "r²SCAN+rVV10": [0.05, 0.94, 4.4, 6.0, 7.1], "optB88-vdW": [0.33, 1.13, 2.4, 4.4, 5.7], "RPBE": [0.33, 1.14, 2.4, 4.3, 5.7], "bonds_at_the_saddle": "C–H 1.51 Å", "log10_prefactor": 14.3}, {"step": "cyclo[CCCH2CHCCHCH2CH]* → cyclo[CCCHCH2CHCCHCH]* + H*", "rev-vdW-DF2": [0.11, 1.05, 3.8, 5.5, 6.7], "r²SCAN+rVV10": [0.0, 1.1, 3.3, 5.0, 6.3], "optB88-vdW": [0.21, 1.07, 3.5, 5.3, 6.5], "RPBE": [0.23, 1.1, 3.2, 5.0, 6.3], "bonds_at_the_saddle": "C–H 1.35 Å", "log10_prefactor": 14.7}, {"step": "cyclo[CCCHCH2CHCCHCH]* → CCHCH2CHCCHCHC*", "rev-vdW-DF2": [-0.67, 1.03, 2.8, 4.7, 6.0], "r²SCAN+rVV10": [-0.81, 1.03, 2.8, 4.7, 6.0], "optB88-vdW": [-0.71, 0.99, 3.2, 5.0, 6.3], "RPBE": [-0.81, 0.97, 3.5, 5.2, 6.5], "bonds_at_the_saddle": "C–C 1.98 Å", "log10_prefactor": 13.7}, {"step": "CCHCH2CHCCHCHC* → CCHCHCHCCHCHC* + H*", "rev-vdW-DF2": [0.18, 1.07, 3.5, 5.3, 6.5], "r²SCAN+rVV10": [0.1, 1.13, 2.9, 4.7, 6.0], "optB88-vdW": [0.25, 1.11, 3.1, 4.9, 6.2], "RPBE": [0.31, 1.17, 2.5, 4.4, 5.7], "bonds_at_the_saddle": "C–H 1.52 Å", "log10_prefactor": 14.7}, {"step": "CH3* → CH2* + H*", "times": "2", "rev-vdW-DF2": [0.09, 0.7, 5.6, 6.7, 7.5], "r²SCAN+rVV10": [-0.02, 0.63, 6.4, 7.3, 8.0], "optB88-vdW": [0.22, 0.83, 4.2, 5.6, 6.5], "RPBE": [0.28, 0.88, 3.7, 5.2, 6.2], "bonds_at_the_saddle": "C–H 1.54 Å", "log10_prefactor": 12.9}, {"step": "CH2* → CH* + H*", "times": "2", "rev-vdW-DF2": [-0.62, 0.18, 12.1, 12.3, 12.4], "r²SCAN+rVV10": [-0.77, 0.08, 13.0, 13.1, 13.1], "optB88-vdW": [-0.5, 0.28, 11.0, 11.3, 11.6], "RPBE": [-0.52, 0.27, 11.2, 11.5, 11.7], "bonds_at_the_saddle": "C–H 1.35 Å", "log10_prefactor": 13.9}, {"step": "2 CH* → C2H2*", "note": "Its lowest proposed path had no saddle. Any further barrier is the height of a pose on that path over the lowest one.", "rev-vdW-DF2": [0.65, 1.58, -3.9, -0.9, 1.2], "r²SCAN+rVV10": [0.79, 1.68, -5.0, -1.8, 0.4], "optB88-vdW": [0.61, 1.58, -3.9, -0.9, 1.2], "RPBE": [0.66, 1.61, -4.2, -1.2, 0.9], "log10_prefactor": 13.0}, {"step": "C2H2* → C2H2(g)", "rev-vdW-DF2": [2.7, 2.7, -10.9, -6.0, -2.6], "r²SCAN+rVV10": [3.07, 3.07, -14.9, -9.3, -5.4], "optB88-vdW": [2.54, 2.54, -9.2, -4.6, -1.4], "RPBE": [1.91, 1.91, -2.5, 0.9, 3.3], "log10_prefactor": 17.7}, {"step": "2 H* → H2*, with no saddle by assumption", "times": "11/2", "note": "Many starts of H2* fell apart as they relaxed on the learned potential PET-MAD, so the simulation lets it split and rejoin with no saddle, beside any path that has one. DFT didn't test that.", "reaction_energy_eV": {"rev-vdW-DF2": 0.86, "r²SCAN+rVV10": 1.13, "optB88-vdW": 0.69, "RPBE": 0.65}}, {"step": "H2* → H2(g)", "times": "11/2", "rev-vdW-DF2": [0.06, 0.06, 11.6, 11.6, 11.5], "r²SCAN+rVV10": [0.08, 0.08, 11.4, 11.4, 11.3], "optB88-vdW": [0.07, 0.07, 11.5, 11.5, 11.4], "RPBE": [-0.04, 0.0, 12.7, 12.4, 12.3], "log10_prefactor": 12.1}, {"step": "Pt* → Pt(s)", "reaction_energy_eV": {"rev-vdW-DF2": -1.16, "r²SCAN+rVV10": -1.13, "optB88-vdW": -1.11, "RPBE": -1.03}}]}, {"dose": "chd", "sum": "5/2 chd(g) + CCHCHCHCCHCHC* → 7/2 C6H6(g) + C2H4(g)", "steps": [{"step": "chd(g) → chd*", "times": "5/2", "rev-vdW-DF2": [-2.43, 0.0, 5.0, 4.9, 4.9], "r²SCAN+rVV10": [-2.92, 0.0, 5.0, 4.9, 4.9], "optB88-vdW": [-2.32, 0.0, 5.0, 4.9, 4.9], "RPBE": [-0.74, 0.0, 5.0, 4.9, 4.6]}, {"step": "CCHCHCHCCHCHC* → CHCHCCHCHC* + CHC*", "rev-vdW-DF2": [0.69, 1.34, 0.1, 2.5, 4.1], "r²SCAN+rVV10": [0.62, 1.41, -0.6, 1.9, 3.6], "optB88-vdW": [0.64, 1.21, 1.4, 3.6, 5.1], "RPBE": [0.55, 1.17, 1.9, 4.0, 5.4], "bonds_at_the_saddle": "C–C 2.41 Å", "log10_prefactor": 14.2}, {"step": "chd* → cyclo[CH2CHCHCHCHCH]* + H*", "times": "5/2", "rev-vdW-DF2": [-0.36, 0.64, 7.3, 8.3, 9.0], "r²SCAN+rVV10": [-0.49, 0.6, 7.7, 8.7, 9.3], "optB88-vdW": [-0.24, 0.75, 6.2, 7.4, 8.2], "RPBE": [-0.14, 0.81, 5.5, 6.8, 7.7], "bonds_at_the_saddle": "C–H 1.53 Å", "log10_prefactor": 13.9}, {"step": "cyclo[CH2CHCHCHCHCH]* → C6H6* + H*", "times": "5/2", "rev-vdW-DF2": [-0.38, 0.7, 7.2, 8.3, 9.2], "r²SCAN+rVV10": [-0.52, 0.65, 7.7, 8.8, 9.5], "optB88-vdW": [-0.26, 0.81, 6.1, 7.4, 8.4], "RPBE": [-0.22, 0.82, 5.9, 7.3, 8.2], "bonds_at_the_saddle": "C–H 1.56 Å", "log10_prefactor": 14.5}, {"step": "CHCHCCHCHC* → CHCCHCHC* + CH*", "rev-vdW-DF2": [-0.25, 1.01, 2.7, 4.5, 5.8], "r²SCAN+rVV10": [-0.39, 0.95, 3.3, 5.0, 6.2], "optB88-vdW": [-0.11, 1.14, 1.3, 3.3, 4.7], "RPBE": [-0.15, 1.12, 1.5, 3.5, 4.9], "bonds_at_the_saddle": "C–C 1.96 Å", "log10_prefactor": 13.3}, {"step": "CHCCHCHC* → CCHCHC* + CH*", "rev-vdW-DF2": [-0.34, 1.32, -0.6, 1.8, 3.5], "r²SCAN+rVV10": [-0.67, 1.27, -0.1, 2.2, 3.8], "optB88-vdW": [-0.18, 1.39, -1.3, 1.2, 3.0], "RPBE": [-0.12, 1.38, -1.2, 1.3, 3.1], "bonds_at_the_saddle": "C–C 1.92 Å", "log10_prefactor": 13.4}, {"step": "CH* → C* + H*", "times": "2", "rev-vdW-DF2": [0.46, 1.2, 1.6, 3.6, 5.1], "r²SCAN+rVV10": [0.29, 1.1, 2.6, 4.5, 5.8], "optB88-vdW": [0.55, 1.3, 0.5, 2.8, 4.4], "RPBE": [0.61, 1.36, -0.1, 2.2, 3.9], "bonds_at_the_saddle": "C–H 1.54 Å", "log10_prefactor": 14.2}, {"step": "CCHCHC* + H* → CHCHCHC*", "rev-vdW-DF2": [0.17, 0.63, 6.0, 7.2, 8.1], "r²SCAN+rVV10": [0.39, 0.68, 5.5, 6.8, 7.8], "optB88-vdW": [-0.06, 0.64, 5.9, 7.1, 8.0], "RPBE": [-0.11, 0.66, 5.7, 7.0, 7.9], "bonds_at_the_saddle": "C–H 1.51 Å", "log10_prefactor": 12.8}, {"step": "CHCHCHC* + C* → CCHCHCHC*", "rev-vdW-DF2": [-0.67, 0.97, 2.3, 4.1, 5.4], "r²SCAN+rVV10": [-0.42, 1.05, 1.5, 3.4, 4.8], "optB88-vdW": [-0.72, 1.02, 1.7, 3.6, 5.0], "RPBE": [-0.83, 1.04, 1.6, 3.5, 4.9], "bonds_at_the_saddle": "C–C 2.22 Å", "log10_prefactor": 12.6}, {"step": "CCHCHCHC* + C* → CCHCHCHCC*", "rev-vdW-DF2": [0.42, 1.59, -4.1, -1.1, 1.0], "r²SCAN+rVV10": [0.63, 1.77, -6.0, -2.7, -0.4], "optB88-vdW": [0.35, 1.59, -4.0, -1.1, 1.0], "RPBE": [0.21, 1.49, -2.9, -0.2, 1.8], "bonds_at_the_saddle": "C–C 1.98 Å", "log10_prefactor": 12.9}, {"step": "CCHCHCHCC* + H* → CCHCHCHCHC*", "rev-vdW-DF2": [-0.34, 0.92, 3.6, 5.2, 6.4], "r²SCAN+rVV10": [-0.18, 1.06, 2.1, 4.1, 5.4], "optB88-vdW": [-0.48, 0.89, 4.0, 5.6, 6.7], "RPBE": [-0.56, 0.92, 3.6, 5.3, 6.4], "bonds_at_the_saddle": "C–H 1.44 Å", "log10_prefactor": 13.4}, {"step": "CCHCHCHCHC* → cyclo[CCCHCHCHCH]*", "rev-vdW-DF2": [0.12, 1.43, -1.6, 1.0, 2.9], "r²SCAN+rVV10": [0.22, 1.53, -2.7, 0.1, 2.1], "optB88-vdW": [0.06, 1.46, -2.0, 0.7, 2.6], "RPBE": [0.07, 1.46, -1.9, 0.8, 2.7], "bonds_at_the_saddle": "C–C 1.89 Å", "log10_prefactor": 13.6}, {"step": "cyclo[CCCHCHCHCH]* + H* → cyclo[CCHCHCHCHCH]*", "rev-vdW-DF2": [-0.05, 0.79, 4.4, 5.9, 7.0], "r²SCAN+rVV10": [-0.18, 0.86, 3.7, 5.3, 6.5], "optB88-vdW": [0.06, 0.78, 4.5, 6.0, 7.1], "RPBE": [0.48, 0.81, 4.2, 5.8, 6.9], "bonds_at_the_saddle": "C–H 1.45 Å", "log10_prefactor": 12.9}, {"step": "cyclo[CCHCHCHCHCH]* + H* → C6H6*", "rev-vdW-DF2": [-0.9, 0.64, 6.2, 7.4, 8.3], "r²SCAN+rVV10": [-0.77, 0.73, 5.3, 6.7, 7.7], "optB88-vdW": [-1.01, 0.63, 6.3, 7.5, 8.4], "RPBE": [-1.02, 0.65, 6.1, 7.4, 8.3], "bonds_at_the_saddle": "C–H 1.73 Å", "log10_prefactor": 13.1}, {"step": "C6H6* → C6H6(g)", "times": "7/2", "rev-vdW-DF2": [2.06, 2.06, -3.5, 0.2, 2.8], "r²SCAN+rVV10": [2.58, 2.58, -9.1, -4.4, -1.1], "optB88-vdW": [1.83, 1.83, -1.1, 2.2, 4.5], "RPBE": [0.23, 0.23, 13.0, 13.1, 13.1], "log10_prefactor": 18.3}, {"step": "CHC* + H* → CH2C*", "rev-vdW-DF2": [-0.87, 0.63, 6.2, 7.4, 8.2], "r²SCAN+rVV10": [-0.76, 0.76, 4.8, 6.2, 7.2], "optB88-vdW": [-1.0, 0.56, 7.0, 8.0, 8.8], "RPBE": [-1.04, 0.58, 6.7, 7.8, 8.6], "bonds_at_the_saddle": "C–H 1.70 Å", "log10_prefactor": 12.9}, {"step": "CH2C* + H* → CH2CH*", "rev-vdW-DF2": [0.24, 0.72, 4.9, 6.4, 7.3], "r²SCAN+rVV10": [0.42, 0.78, 4.4, 5.9, 6.9], "optB88-vdW": [0.13, 0.72, 4.9, 6.3, 7.3], "RPBE": [0.14, 0.73, 4.9, 6.3, 7.3], "bonds_at_the_saddle": "C–H 1.41 Å", "log10_prefactor": 12.7}, {"step": "CH2CH* + H* → C2H4*", "rev-vdW-DF2": [-0.05, 0.66, 5.5, 6.9, 7.8], "r²SCAN+rVV10": [0.07, 0.7, 5.1, 6.5, 7.5], "optB88-vdW": [-0.18, 0.66, 5.6, 6.9, 7.8], "RPBE": [-0.21, 0.66, 5.5, 6.9, 7.8], "bonds_at_the_saddle": "C–H 1.53 Å", "log10_prefactor": 12.6}, {"step": "C2H4* → C2H4(g)", "rev-vdW-DF2": [1.49, 1.49, 1.7, 4.3, 6.1], "r²SCAN+rVV10": [1.76, 1.76, -1.2, 1.9, 4.1], "optB88-vdW": [1.46, 1.46, 2.1, 4.6, 6.4], "RPBE": [0.72, 0.72, 10.0, 11.2, 12.0], "log10_prefactor": 17.5}]}]}, "competing_reactions": {"fastest_steps_of_each_reactant_and_ligand": {"Pt(CH3)2(cod)*": [{"step": "Pt(CH3)2(cod)* → Pt(CH3)(cod)* + CH3*, with no saddle by assumption", "values": "as above"}, {"step": "Pt(CH3)2(cod)* → Pt(CH3)2* + cod*", "note": "Its lowest proposed path only rose, with no saddle, so the barrier is a lower bound for that path.", "rev-vdW-DF2": [-0.49, 0.33, 10.9, 11.5, 11.9], "r²SCAN+rVV10": [-0.6, 0.36, 10.5, 11.2, 11.7], "optB88-vdW": [-0.43, 0.24, 11.9, 12.3, 12.6], "RPBE": [-0.66, 0.02, 13.0, 13.1, 13.1], "log10_prefactor": 14.4}, {"step": "Pt(CH3)2(cod)* → Pt(cyclo[CH2CH2CHCHCH2CHCHCH])(CH3)2* + H*", "rev-vdW-DF2": [-0.47, 0.51, 9.6, 10.4, 11.0], "r²SCAN+rVV10": [-0.65, 0.5, 9.6, 10.4, 11.0], "optB88-vdW": [-0.33, 0.49, 9.8, 10.6, 11.1], "RPBE": [-0.28, 0.45, 10.2, 10.9, 11.4], "bonds_at_the_saddle": "C–H 2.58 Å", "log10_prefactor": 14.9}, {"step": "Pt(CH3)2(cod)* → Pt(CH3)2(cod)(g)", "rev-vdW-DF2": [2.1, 2.1, -3.2, 0.6, 3.3], "r²SCAN+rVV10": [2.68, 2.68, -9.4, -4.5, -1.1], "optB88-vdW": [2.19, 2.19, -4.1, -0.2, 2.6], "RPBE": [-0.37, 0.0, 13.0, 13.1, 13.1], "log10_prefactor": 19.1}], "chd*": [{"step": "chd* → cyclo[CH2CHCHCHCHCH]* + H*", "values": "as above"}, {"step": "chd* → chd(g)", "rev-vdW-DF2": [2.43, 2.43, -6.7, -2.3, 0.8], "r²SCAN+rVV10": [2.92, 2.92, -11.9, -6.6, -2.9], "optB88-vdW": [2.32, 2.32, -5.5, -1.3, 1.6], "RPBE": [0.74, 0.74, 11.3, 12.6, 13.1], "log10_prefactor": 19.1}], "CH3*": [{"step": "CH3* → CH2* + H*", "values": "as above"}, {"step": "CH3* → CH3(g)", "rev-vdW-DF2": [2.28, 2.28, -7.2, -3.2, -0.5], "r²SCAN+rVV10": [2.24, 2.24, -6.8, -2.9, -0.2], "optB88-vdW": [2.25, 2.25, -6.9, -3.0, -0.3], "RPBE": [1.75, 1.75, -1.6, 1.4, 3.5], "log10_prefactor": 16.8}], "cod*": [{"step": "cod* → cyclo[CH2CH2CHCHCH2CHCHCH]* + H*", "rev-vdW-DF2": [-0.33, 0.67, 7.5, 8.5, 9.3], "r²SCAN+rVV10": [-0.48, 0.72, 7.1, 8.1, 8.9], "optB88-vdW": [-0.2, 0.68, 7.5, 8.5, 9.2], "RPBE": [-0.11, 0.73, 6.9, 8.1, 8.8], "bonds_at_the_saddle": "C–H 1.53 Å", "log10_prefactor": 14.4}, {"step": "cod* → cod(g)", "rev-vdW-DF2": [2.21, 2.21, -3.9, 0.2, 3.0], "r²SCAN+rVV10": [2.73, 2.73, -9.4, -4.4, -0.9], "optB88-vdW": [2.14, 2.14, -3.2, 0.8, 3.5], "RPBE": [0.17, 0.17, 13.0, 13.1, 13.1], "log10_prefactor": 19.6}]}, "the_precursor_alone": {"about": "One dose and purge of the precursor on the clean face at 400 °C, in rev-vdW-DF2's simulation.", "gases_given_off_less_taken_up_per_nm2": {"H2(g)": 14, "Pt(CH3)2(cod)(g)": -2.4, "C2H2(g)": 0.18, "cod(g)": 0.14, "CH4(g)": 0.11}, "left_on_each_nm2": {"CCHCHCHCCHCHC*": 2.3, "CCHCHC*": 0.59, "CCHCHCHC*": 0.21, "CHCCHCHC*": 0.19}, "one_of_its_routes": "Pt(CH3)2(cod)(g) → Pt(s) + CCHCHCHCCHCHC* + 1/2 CCHCHC* + 6 H2(g)", "steps": [{"step": "Pt(CH3)2(cod)(g) → Pt(CH3)2(cod)*", "values": "as above"}, {"step": "Pt(CH3)2(cod)* → Pt(CH3)(cod)* + CH3*, with no saddle by assumption", "values": "as above"}, {"step": "Pt(CH3)(cod)* → Pt(cod)* + CH3*", "values": "as above"}, {"step": "Pt(cod)* → Pt(cyclo[CH2CH2CHCHCH2CHCHCH])* + H*", "values": "as above"}, {"step": "Pt(cyclo[CH2CH2CHCHCH2CHCHCH])* → Pt* + cyclo[CH2CH2CHCHCH2CHCHCH]*", "values": "as above"}, {"step": "cyclo[CH2CH2CHCHCH2CHCHCH]* → cyclo[CCHCH2CH2CHCHCH2CH]* + H*", "values": "as above"}, {"step": "cyclo[CCHCH2CH2CHCHCH2CH]* → cyclo[CCH2CH2CHCCHCH2CH]* + H*", "values": "as above"}, {"step": "cyclo[CCH2CH2CHCCHCH2CH]* → cyclo[CCHCH2CHCCHCH2CH]* + H*", "values": "as above"}, {"step": "cyclo[CCHCH2CHCCHCH2CH]* → cyclo[CCCH2CHCCHCH2CH]* + H*", "values": "as above"}, {"step": "cyclo[CCCH2CHCCHCH2CH]* → cyclo[CCCHCH2CHCCHCH]* + H*", "values": "as above"}, {"step": "cyclo[CCCHCH2CHCCHCH]* → CCHCH2CHCCHCHC*", "values": "as above"}, {"step": "CCHCH2CHCCHCHC* → CCHCHCHCCHCHC* + H*", "values": "as above"}, {"step": "CH3* → CH2* + H*", "times": "2", "values": "as above"}, {"step": "CH2* → CH* + H*", "times": "2", "values": "as above"}, {"step": "CH* → C* + H*", "values": "as above"}, {"step": "2 CH* → C2H2*", "times": "1/2", "values": "as above"}, {"step": "C2H2* + C* → CHCHC*", "times": "1/2", "rev-vdW-DF2": [0.11, 1.41, -1.6, 1.0, 2.8], "r²SCAN+rVV10": [0.22, 1.59, -3.5, -0.6, 1.5], "optB88-vdW": [0.08, 1.36, -1.1, 1.4, 3.2], "RPBE": [0.05, 1.35, -0.9, 1.5, 3.3], "bonds_at_the_saddle": "C–C 2.11 Å", "log10_prefactor": 13.4}, {"step": "CHCHC* + C* → CCHCHC*", "times": "1/2", "rev-vdW-DF2": [-0.48, 1.35, -1.1, 1.4, 3.2], "r²SCAN+rVV10": [-0.31, 1.56, -3.3, -0.5, 1.5], "optB88-vdW": [-0.5, 1.33, -0.9, 1.5, 3.3], "RPBE": [-0.54, 1.31, -0.7, 1.7, 3.4], "bonds_at_the_saddle": "C–C 2.19 Å", "log10_prefactor": 13.3}, {"step": "2 H* → H2*, with no saddle by assumption", "times": "6", "values": "as above"}, {"step": "H2* → H2(g)", "times": "6", "values": "as above"}, {"step": "Pt* → Pt(s)", "values": "as above"}]}, "by_thermodynamics": {"about": "Each reactant's most favourable overall reaction by itself or with the film, whatever its rate, among the calculated solids and this network's gases, by rev-vdW-DF2's free energy at 300 °C.", "Pt(CH3)2(cod)": {"reaction": "Pt(CH3)2(cod)(g) → Pt(s) + 11/2 C(s) + 9/2 CH4(g)", "electronic energy, and free energy at 200, 300 and 400 °C with each gas at 1 bar, in eV": {"rev-vdW-DF2": [-4.5, -6.96, -7.41, -7.86], "r²SCAN+rVV10": [-4.66, -7.12, -7.57, -8.02], "optB88-vdW": [-4.57, -7.03, -7.49, -7.93], "RPBE": [-4.2, -6.66, -7.12, -7.56]}, "agreement": "The functionals agree on the sign at 300 °C, where they differ by up to 0.45 eV, or 6% of its mean size."}, "chd": {"reaction": "chd(g) → 4 C(s) + 2 CH4(g)", "electronic energy, and free energy at 200, 300 and 400 °C with each gas at 1 bar, in eV": {"rev-vdW-DF2": [-2.61, -3.19, -3.29, -3.38], "r²SCAN+rVV10": [-2.76, -3.33, -3.44, -3.53], "optB88-vdW": [-2.65, -3.22, -3.32, -3.42], "RPBE": [-2.14, -2.71, -2.81, -2.91]}, "agreement": "The functionals agree on the sign at 300 °C, where they differ by up to 0.63 eV, or 20% of its mean size."}}, "decomposition_in_the_gas": {"method": "Single points in Gaussian bases in our DFT code, on PBE0-D3(BJ) structures, for the single steps that a search with the learned potential OrbMol-v2 found likeliest. Saddles have transition-state theory's rates, and bonds that break without one a ceiling, from rejoining at every collision. The rates are for 10 Pa of the vapour in 100 Pa of N2, and are forward ones alone, so less is lost where the products rejoin. Surfaces, chains and routes of several steps aren't counted, and can be far faster. Against 5 measured rates of silanes' and aluminium alkyls' eliminations at high pressure, the rates were off by a mean factor of 18.1 in ωB97M-V, 19.8 in PBE0-D3(BJ) and 86.0 in r²SCAN-D4. As free-energy barriers, in ωB97M-V, 8 differences between them of over 0.2 eV (0.68 on average) were 29% off, and 100% had the right sign. So ωB97M-V missed our pass mark (tenfold, with differences under 50% off and 85% right in sign). No transition metal's rate was checked, nor the slowing at low pressure. These rates aren't in the simulation.", "Pt(CH3)2(cod)": {"fastest_at_400_°C": "Pt(CH3)2(cod) → Pt(CH3)2 + cod", "doubts": ["The total lacks Pt(CH3)2(cod) → Pt(cod) + C2H6, which has no rate but may be faster.", "A cyclic diene can pass its hydrogens to the metal and on to another ligand, or lose them as H2, in several steps, which the total lacks."], "log10 of a ceiling on the calculated channels' forward rate per second at 200, 300 and 400 °C": {"ωB97M-V": [-5.3, -0.9, 2.2], "PBE0-D3(BJ)": [-5.6, -1.1, 2.0], "r²SCAN-D4": [-6.0, -1.4, 1.7], "ωB97M(2)": [-8.2, -3.2, 0.2], "CCSD(T)": [-5.4, -0.9, 2.2]}}, "chd": {"fastest_at_400_°C": "chd → cyclo[CH2CHCHCHCHCH] + H", "doubts": ["A molecule with a ring or a multiple bond often falls apart fastest by a shift of hydrogen, a retro-ene step or its ring's opening, which the total lacks."], "log10 of a ceiling on the calculated channels' forward rate per second at 200, 300 and 400 °C": {"ωB97M-V": [-17.9, -11.9, -7.6], "PBE0-D3(BJ)": [-15.8, -10.2, -6.2], "r²SCAN-D4": [-14.8, -9.3, -5.4], "ωB97M(2)": [-18.4, -12.3, -7.9], "CCSD(T)": [-18.5, -12.3, -8.0]}}}}, "simulated_growth": {"about": "Simulated every 25 °C. Growth is the metal's atoms a nm² in the last cycle, and counts from 0.15. It's unlimited, as in chemical vapour deposition, if it's over 30 or if a dose of the precursor by itself still deposits over a quarter as much after 200 to 1,900 s of it, on the shared steps, which lack any traps or routes that this cycle's add. That deposit may then still be changing, by tenfold or more. What one reactant deposits otherwise is named at about that share, and etching is a net loss of the metal. Such rates assume an endless supply of gas. Self-limited growth needn't be saturated, since the cycle may clear the residues that stop a reactant by itself. A window is where growth is self-limited, the metal's share of the deposit is within 9 at.% of the film's, the precursor doesn't go on depositing with its residues, and no foreign solid is named. One is named only if it's favoured at the end of every dose (in unlimited growth, of the precursor's), among the elements and the incomplete set of compounds, nearly all binary, that were calculated. The face also has to hold over one atom a nm² of each of its foreign elements, even if only in whole ligands, so a solid may be favoured within a window too. Of several, the one that gains most for each of its atoms is named, though another may be more stable. Where the cycles swing, and no solid passes that test in all of them, one that passes it in over half of them is named. All four functionals put every checked deposition from a halide, a carbonyl or RuO4 too far uphill, by about half of its enthalpy's mean size, so a lack of growth, or etching, may be false even where they agree.", "doubt": "As the precursor lands, a ligand already lets go of much of its hold on the metal, so its binding includes that, and its first barriers aren't those of the whole molecule. Whether a search finds such a form is partly chance, and can make similar precursors' binding differ by over 2 eV. The precursor's carbon has no sink in the model's main runs, so any that stays shuts the face, and limits the growth by assumption. A lack of deposition by the precursor alone, or a window's upper end, is therefore no sign that it's stable. In the other limit, if its carbon can also become graphite with no barrier, which may be too easy, the precursor alone first goes on depositing at 450 °C in rev-vdW-DF2. Only bare C atoms and chains become graphite, so any other fragments can jam the face, and delay that by over 100 K.", "rev-vdW-DF2": {"outcomes": {"50 to 650 °C": "no growth of Pt, with solid C favoured"}, "°C": [100, 150, 200, 250, 300, 350, 400], "Pt in a cycle": [0, 0.011, 0, 0, 0.023, 0, 0], "Pt from the precursor alone, with no sink for its carbon": [0, 0.011, 0, 0, 0, 0, 0.013], "Pt from the precursor alone, if its residues can form solids, and its carbon graphite, with no barrier": [0, 0.011, 0.0078, 0, 0, 0, 0], "where_the_layer_swings_from_cycle_to_cycle_so_that_the_last_ones'_mean_is_given": "575 to 625 °C", "C left in broken ligands by its first dose": [9.6, 16, 18, 21, 23, 23, 23], "at_400_°C_where_the_cycles_give_no_growth": {"left_on_each_nm2": {"CCHCHCHC*": 3.6, "CCHCHC*": 0.78}, "most_limiting_step": "The face is still slowly filling with C, of which the doses remove less than they bring."}}, "r²SCAN+rVV10": {"outcomes": {"50 to 75 °C": "no growth of Pt, with solid C favoured", "100 °C": "no growth of Pt", "125 to 650 °C": "no growth of Pt, with solid C favoured"}, "°C": [100, 150, 200, 250, 300, 350, 400], "Pt in a cycle": [0, 0, 0, 0, 0.025, 0.012, 0], "Pt from the precursor alone, with no sink for its carbon": [0, 0.02, 0, 0, 0, 0, 0.0074], "Pt from the precursor alone, if its residues can form solids, and its carbon graphite, with no barrier": [0, 0.027, 0, 0, 0, 0, 0], "still_changing_in_the_last_cycle": "275 °C", "where_the_layer_swings_from_cycle_to_cycle_so_that_the_last_ones'_mean_is_given": "625 to 650 °C", "C left in broken ligands by its first dose": [12, 17, 18, 20, 22, 22, 22], "at_400_°C_where_the_cycles_give_no_growth": {"left_on_each_nm2": {"CCHCHC*": 2.8, "CCHCHCHC*": 1.6}, "most_limiting_step": "The face is still slowly filling with C, of which the doses remove less than they bring."}}, "optB88-vdW": {"outcomes": {"50 to 550 °C": "no growth of Pt, with solid C favoured", "575 to 650 °C": "self-limited growth, with solid C favoured"}, "°C": [100, 150, 200, 250, 300, 350, 400], "Pt in a cycle": [0, 0.0083, 0, 0, 0, 0, 0], "Pt from the precursor alone, with no sink for its carbon": [0, 0.007, 0.013, 0, 0, 0, 0], "Pt from the precursor alone, if its residues can form solids, and its carbon graphite, with no barrier": [0, 0.007, 0.022, 0, 0, 0.021, 3.4], "still_changing_in_the_last_cycle": "175 °C", "C left in broken ligands by its first dose": [5.8, 14, 17, 21, 24, 24, 24], "at_400_°C_where_the_cycles_give_no_growth": {"left_on_each_nm2": {"CCHCHCHC*": 4.1, "CCHCHCHCC*": 0.17, "CCHCHC*": 0.13}, "most_limiting_step": "None was found within a few cycles, but making CHCHC* → C2H2* + C* ten times faster both ways helps later. Over the last 20 of 200 more cycles the mean growth is 5.8e-05 with that haste, and 8.5e-06 without. No other step was followed so long."}}, "RPBE": {"outcomes": {"50 to 650 °C": "no growth of Pt"}, "°C": [100, 150, 200, 250, 300, 350, 400], "Pt in a cycle": [0, 0, 0, 0, 0, 0, 0], "Pt from the precursor alone, with no sink for its carbon": [0, 0, 0, 0, 0, 0, 0], "Pt from the precursor alone, if its residues can form solids, and its carbon graphite, with no barrier": [0, 0, 0, 0, 0, 0, 0], "C left in broken ligands by its first dose": [0, 0, 0, 0, 0, 0, 0], "at_400_°C_where_the_cycles_give_no_growth": {"left_on_each_nm2": {"C*": 0.11}, "most_limiting_step": "Pt(CH3)2(cod)(g) → Pt(CH3)2(cod)*, in the dose and purge of Pt(CH3)2(cod). Its barrier on the bare face is 0.37 eV. Made ten times faster both ways, it raises the growth a few cycles later from 0.00017 to 0.00043, the most of 34 tried that pile up no residue. Over the last 20 of 200 more cycles the mean growth is 0.00032 with that haste, and 0.00015 without."}}, "rev-vdW-DF2, if every adsorbate crowds every other": {"50 to 625 °C": "no growth of Pt, with solid C favoured", "650 °C": "self-limited growth, with solid C favoured"}}, "one_simulated_cycle": {"about": "Cycle 100 of rev-vdW-DF2's simulation at 400 °C, on each nm². Only the largest amounts are given.", "doses": [{"dose": "Pt(CH3)2(cod)", "gases_given_off_less_taken_up": {}, "left_after_its_purge": {"CCHCHCHC*": 3.6, "CCHCHC*": 0.78}}, {"dose": "chd", "gases_given_off_less_taken_up": {"C6H6(g)": 33, "chd(g)": -33, "H2(g)": 33}, "left_after_its_purge": {"CCHCHCHC*": 3.6, "CCHCHC*": 0.78}}]}, "simulated_window_up_to_400_°C": {"rev-vdW-DF2": "none", "r²SCAN+rVV10": "none", "optB88-vdW": "none", "RPBE": "none", "agreement": "No functional has one.", "rev-vdW-DF2, if every adsorbate crowds every other": "none"}}